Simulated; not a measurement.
{"formula": "C9H9NO2", "space_group": "P-1", "property": "effective masses", "method": {"name": "r²SCAN+rVV10 without spin–orbit coupling or phonons, as the bare bands' conductivity masses, averaged over each edge's carriers at 300 K", "program": "The DFT code and BoltzTraP2 26.3.1"}, "notes": ["A carrier's mass is the harmonic mean over directions.", "The distance to the next band is the least at one k-point, among the states within 0.1 eV of the edge.", "Coordinates of k are in the reciprocal axes of the conventional cell.", "The remaining notes are on the crystal's structure and ground state.", "In a crystal of molecules, the gap in r²SCAN+rVV10 was typically 35 to 45% narrower than by G₀W₀ in our tests."], "caution": "Some of these results are doubtful; see the notes after them.", "values": {"electron_mass_mₑ": 2.5, "electron_masses_by_direction_mₑ": {"at 15° from [011]": 1.4, "at 26° from [101]": 3.4, "at 9° from [11−1]": 5.8}, "electron_density_of_states_mass_mₑ": 2.7, "effective_density_of_conduction_states_at_300_K_per_cm3": 1.1e+20, "conduction_bottom_at": "zone-boundary point k = (0.5, −0.5, 0)", "distance_to_the_next_conduction_band_eV": 0.45, "hole_mass_mₑ": 5.8, "hole_masses_by_direction_mₑ": {"at 13° from a": 2.7, "at 15° from the normal to the ac plane": 8.9, "at 15° from the normal to the ab plane": 29}, "hole_density_of_states_mass_mₑ": 6.5, "effective_density_of_valence_states_at_300_K_per_cm3": 4.1e+20, "valence_top_at": "zone-boundary point k = (0.5, −0.5, 0)", "distance_to_the_next_valence_band_eV": 0.2}, "structure": {"cell": {"a": 7.076, "b": 7.617, "c": 8.283, "alpha": 104.44, "beta": 115.01, "gamma": 101.88}, "sites": [["C", "2i", 0.0157, 0.0113, 0.2498], ["C", "2i", 0.1402, 0.3458, 0.7226], ["C", "2i", 0.1529, 0.3311, 0.8914], ["C", "2i", 0.2271, 0.5268, 0.7197], ["C", "2i", 0.2526, 0.5008, 0.054], ["C", "2i", 0.29, 0.5271, 0.2512], ["C", "2i", 0.3279, 0.6966, 0.8818], ["C", "2i", 0.3375, 0.6784, 0.0477], ["C", "2i", 0.4308, 0.8287, 0.2406], ["H", "2i", 0.0693, 0.1249, 0.2046], ["H", "2i", 0.0614, 0.2175, 0.5926], ["H", "2i", 0.1135, 0.9687, 0.7156], ["H", "2i", 0.1582, 0.0122, 0.3746], ["H", "2i", 0.1337, 0.4759, 0.2513], ["H", "2i", 0.2133, 0.5333, 0.5859], ["H", "2i", 0.3959, 0.4489, 0.3155], ["H", "2i", 0.3977, 0.8351, 0.878], ["H", "2i", 0.431, 0.8129, 0.4868], ["O", "2i", 0.0741, 0.1654, 0.9115], ["O", "2i", 0.4795, 0.9941, 0.7066], ["N", "2i", 0.401, 0.7356, 0.3524]], "relaxed_in": "r²SCAN+rVV10", "starting_structure": "a measured one from the Crystallography Open Database"}, "ground_state": {"method": "r²SCAN+rVV10", "program": "dft", "energy_above_hull_meV_per_atom": 183, "magnetic_order": "none"}, "notes_on_the_results": {"notes": ["The remaining notes are on the crystal's structure and ground state.", "Its volume ends 5% smaller than in the measured structure from which it began. The calculation leaves out thermal and zero-point expansion."], "on_the_method": {"known_error": "We have no test on crystals of molecules or on bands as narrow as its holes', whose masses depend strongly on the functional, and whose real carriers often hop as small polarons."}}, "run_times": {"this_property": ["r²SCAN+rVV10 single point with band energies, 5 runs (42 atoms, 36 k-points): from 12 s (bands at 76 k-points) to 35 s (bands at 320 k-points) on 16 vCPUs (Intel Xeon), summing to 1.8 min.", "BoltzTraP2, band interpolation and Boltzmann transport (42 atoms, 4 bands, 523 irreducible k-points): 6 s on 4 vCPUs (AMD EPYC).", "Together these used 29 vCPU-minutes."]}}